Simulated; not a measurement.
{"formula": "YNiAl4", "space_group": "Cmcm", "property": "surface energy and work function", "of": {"face": "(1 0 0)", "termination": "YNiAl4, with YNiAl4 at 2.02 Å beneath it as cut"}, "method": {"name": "r²SCAN on a slab", "program": "dft", "known_error": "In our r²SCAN tests, work functions were 0.2 eV too low on average and up to 0.7 (37 faces of 16 crystals), and five elements' mean surface energies within 21% of measurement; compounds' are untested."}, "notes": ["The slab has no spin, so any moment that Ni would take up at the face is left out.", "The surface stress is rough: in our test on one face of a metal, it went from 0.8 to 1.9 N/m with the mesh and the thickness.", "The cut breaks 19.8 Al–Al (2.83 to 2.96 Å), 15.8 Y–Al (3.05 to 3.17 Å), 7.9 Ni–Al (2.47 Å) and 4.0 Y–Ni (3.14 Å) bonds per nm², for the two new faces together.", "The slab is bare and stoichiometric. A learned potential (PET-OMat) chose its cut and starting positions, from which r²SCAN relaxed it. A reconstruction may have been missed, and no other thickness was tried."], "values": {"surface_energy_J_per_m2": 1.54, "work_function_eV": 4.2, "tensile_surface_stress_averaged_over_directions_N_per_m": 2.0, "outer_atoms_move_out_from_slab_middle_A": {"Al": {"least": -0.12, "greatest": 0.06}, "Ni": -0.07, "Y": 0.04}}, "structure": {"cell": {"a": 4.042, "b": 15.369, "c": 6.586}, "sites": [["Y", "4c", 0, 0.3824, 0.25], ["Ni", "4c", 0, 0.7264, 0.25], ["Al", "4a", 0, 0, 0], ["Al", "4c", 0, 0.5772, 0.25], ["Al", "8f", 0, 0.1897, 0.0534]], "relaxed_in": "r²SCAN", "starting_structure": "a calculated one from the Materials Project", "slab": {"atoms": 72, "thickness_A": 12.1, "surface_cell": {"a": 6.59, "b": 15.37, "gamma": 90.0}}}, "ground_state": {"method": "r²SCAN", "program": "dft", "energy_above_hull_meV_per_atom": 0, "magnetic_order": "none"}, "run_times": {"this_property": ["The learned potential PET-OMat, first guess at the structure, which DFT may not use (12 atoms): 9 s on 4 vCPUs (Intel Xeon).", "The learned potential PET-OMat, screening and relaxations of candidate slabs, 3 runs (at most 112 atoms): from 31 s (1 face) to 5.0 min (14 faces) on 16 vCPUs, summing to 6.5 min.", "r²SCAN relaxation in a fixed cell, 4 runs (cell with vacuum): from 24 s (24 atoms, 54 k-points, 4 steps) to 1.8 min (72 atoms, 18 k-points, 4 steps) on 16 vCPUs (AMD EPYC), summing to 3.9 min.", "r²SCAN single point, 8 runs: from 18 s (12 atoms, 1,134 k-points) to 65 s (72 atoms, 36 k-points, cell with vacuum) on 16 vCPUs (AMD EPYC), summing to 5.7 min.", "Together these used 4.3 vCPU-hours.", "These runs were for 4 cuts of its faces together."]}}